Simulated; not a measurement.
{"formula": "CuHP2O6", "space_group": "C2/c", "property": "electric field gradients and quadrupole couplings", "method": {"name": "r²SCAN+rVV10", "program": "dft", "known_error": "In our tests on 74 crystals, 83 quadrupole couplings of various elements lay typically 10% from the measured ones, and within 25% four times in five, though small ones can be far off."}, "notes": ["The gradients are for atoms at rest. Vzz is the tensor's principal value of largest size. A coupling is the size of eQVzz/h, for the isotope's tabulated quadrupole moment Q (Stone, IAEA, INDC(NDS)-0833, 2021). A site's number counts its element's sites in the structure's order.", "Our tests had no ²H. Where water or a CH₃, NH₃ or NH₄ group turns, a measured coupling is an average, and can be far smaller.", "The remaining notes are on the crystal's structure and ground state.", "r²SCAN binds monovalent Cu in oxides too weakly against divalent Cu and the metal, by about 0.1 eV for each Cu atom in our test against measurement. So it makes Cu₂O unstable against CuO and Cu, though the real one is stable.", "r²SCAN+rVV10 puts Cu's and Ag's filled d levels too high, so such a compound's gap is typically 0.8 to 1.5 eV too narrow, and can close."], "structure": {"cell": {"a": 10.563, "b": 9.921, "c": 4.59, "beta": 108.69}, "sites": [["Cu", "4e", 0, 0.0917, 0.25], ["H", "4e", 0, 0.6963, 0.25], ["P", "8f", 0.1857, 0.4106, 0.6449], ["O", "8f", 0.093, 0.2983, 0.6571], ["O", "8f", 0.1451, 0.4564, 0.2937], ["O", "8f", 0.1696, 0.1165, 0.2215]], "relaxed_in": "r²SCAN+rVV10", "starting_structure": "a calculated one from the Alexandria database"}, "values": {"sites": {"Cu": {"Vzz_1e21_V_per_m2": -6.87, "asymmetry": 0.33, "Vzz_axis": "along a (towards a neighbouring O)", "isotope": "63Cu", "quadrupole_coupling_size_MHz": 36.6, "highest_NQR_line_MHz": 18.6}, "H": {"Vzz_1e21_V_per_m2": 0.7, "asymmetry": 0.32, "isotope": "2H", "quadrupole_coupling_size_MHz": 0.048, "highest_NQR_line_MHz": 0.04}, "P": {"Vzz_1e21_V_per_m2": -7.29, "asymmetry": 0.47}, "O1": {"Vzz_1e21_V_per_m2": 10.3, "asymmetry": 0.44, "isotope": "17O", "quadrupole_coupling_size_MHz": 6.4, "highest_NQR_line_MHz": 1.85}, "O2": {"Vzz_1e21_V_per_m2": 13.2, "asymmetry": 0.47, "isotope": "17O", "quadrupole_coupling_size_MHz": 8.18, "highest_NQR_line_MHz": 2.36}, "O3": {"Vzz_1e21_V_per_m2": 9.8, "asymmetry": 0.1, "isotope": "17O", "quadrupole_coupling_size_MHz": 6.07, "highest_NQR_line_MHz": 1.82}}}, "ground_state": {"method": "r²SCAN+rVV10", "program": "dft", "energy_above_hull_meV_per_atom": 58, "magnetic_order": "none"}, "notes_on_the_results": {"notes": ["By Löwdin's projections, Cu's d orbitals hold 9.73 electrons, and dxy + dx²−y² − (dxz + dyz)/2 − dz² is +0.23, with z along the axis of Vzz. These counts move charge from anions to cations, so they compare only between sites with like neighbours, and to about 0.03 electron. A positive imbalance makes Vzz more positive, but uneven p orbitals, which aren't counted, often outweigh it."]}, "run_times": {"this_property": ["r²SCAN+rVV10 single point with electric field gradients (20 atoms, 168 k-points): 16 s on 16 vCPUs (Intel Xeon).", "r²SCAN+rVV10 single point (20 atoms, 168 k-points): 22 s on 16 vCPUs (Intel Xeon).", "Together these used 10 vCPU-minutes."]}}